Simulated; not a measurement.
{"material": "Na on GaSb(110)", "family": "semiconductors under one contact", "design": {"semiconductor": "GaSb", "face": "(110)", "contact": "Na"}, "name": "Na on GaSb(110)", "semiconductor": "GaSb", "semiconductor_face": "(110)", "contact": "Na", "contact_structure": "bcc", "contact_space_group": "Im-3m", "spin": "none, so any magnetic order is left out", "terminating_element": null, "segregated_element": null, "method": "Periodic cells of alternating semiconductor and contact, each with two interfaces and its own orientation of the contact, which takes the strain. The learned potential PET-MAD chose each cell's endings and arrangement. Our DFT code then relaxed all but the semiconductor's middle in r²SCAN (PAW, 480 eV). A barrier joins r²SCAN's Fermi level to the bulk's HSE06 band edges through the electrostatic potential in that middle, with spin–orbit coupling in the valence edge. It and the interface energy are means of the cell's two interfaces. The interface energy is against the bulk semiconductor and the strained contact, whose strain energy is the learned potential's, at the chemical potentials given, which are in the middle of any range that is left free, and against the pure element for any added atoms. That with no reservoir has each cell at the potentials that favour it least, of those that the two crystals allow. A relaxation has settled once its forces are under 0.12 eV/Å and the next step promises under 0.03 eV, or once they are under 0.35 eV/Å and two steps have gained under 0.03 eV.", "check_against_measurements": {"summary": "The calculated electron barriers were compared with 84 published values, for cleanly laid metals and a few silicides on 16 semiconductors, and their difference between two semiconductors under one contact was 0.42 eV off (root mean square), or 0.38 eV without two partly finished cases. Diamond, SiC, GaN and ZnO were then set aside, as their barriers had been 0.6 to 1.2 eV off in separate checks of changing the contact, and on the other eleven it was 0.30 eV off, against 0.58 eV for predicting none, with barriers that were 0.16 eV too low on average, and nearly 0.4 eV on ZnS, ZnTe and CdTe. The difference between two contacts on one III–V crystal was worse than predicting none, and so was that between two nitrides or other such compounds on Si or Ge. On Ge, counting a later comparison, six of the seven contacts that were calculated under 0.35 eV measure 0.49 to 0.60. The ordered alloys, InAs, GaSb, AlSb, AlP, BP, BAs, BeTe, CdSe, the polar faces of CdS, compound contacts on any of these but Si and Ge, hole barriers, interface energies and the effect of changing the face are unchecked.", "properties": {"electron barrier": {"bar": "missed, with an error in a change of 0.42 eV, against a bar of 0.40 and 1.50 for predicting no change, once two partly finished cases are counted", "least_change_taken_as_resolved": "0.45 eV"}}, "failed": {"a barrier's change between two contacts on one III–V crystal": "an error in a change of 0.22 eV, against a bar of 0.40 and 0.17 for predicting no change", "a barrier's change between two nitrides or other such compounds on Si or Ge": "an error in a change of 0.36 eV, against a bar of 0.40 and 0.26 for predicting no change"}}, "notes": ["every interface is clean and at 0 K; the search lets the outer 3 to 4 Å of each crystal mix, which for a reactive metal can take up most or all of the contact, as that may be only 11 Å thick", "the search is short and can miss the lowest arrangement, and the barriers have no image lowering or band bending", "the k-mesh is shifted to leave out the zone's centre, so states at a band's very edge aren't sampled; a negative barrier means that the Fermi level lies in the band, and its size is rough", "VASP supplied the band edges' small steps from the k-mesh to the true extrema, and the spin–orbit shift"], "caution": "Some of these results are doubtful; see the notes after them.", "electron_barrier_eV": 0.17, "hole_barrier_eV": 0.37, "hse06_band_gap_eV": 0.54, "interface_energy_J_per_m2": -1.07, "interface_energy_with_no_reservoir_J_per_m2": -0.9, "values_are": "means over the cells", "cells_without_a_result": 0, "barrier_standard_error_eV": 0.27, "barrier_standard_error_is": "from these cells' scatter", "chemical_potentials_against_the_elements_eV": {"Ga": -0.23, "Sb": -0.23, "Na": 0.0}, "cells": [{"contact_face": "(110)", "contact_strains_percent": [2.7, 2.7], "area_angstrom2": 79.8, "formula": "Ga33Na30Sb40", "electron_barrier_eV": 0.44, "hole_barrier_eV": 0.1, "interface_energy_J_per_m2": -1.09, "rough_electron_barriers_at_the_semiconductors_upper_and_lower_faces_from_the_field_in_its_middle_eV": [0.54, 0.34], "depth_of_the_deepest_atom_whose_bonding_differs_from_the_bulks_angstrom": 4.4, "k_mesh": [4, 4, 1], "largest_force_eV_per_angstrom": 0.025, "relaxation_settled": true, "thickest_mixed_layer_angstrom": 5.8, "contact_atoms": 30, "contact_atoms_over_3.6_angstrom_from_the_semiconductors": 0, "structure_from_the_learned_potential": {"lattice_angstrom": [[4.336, 6.132, 0.0], [-8.672, 6.132, 0.0], [-2.968, 1.792, 38.075]], "species": ["Sb", "Na", "Na", "Na", "Na", "Na", "Na", "Na", "Sb", "Sb", "Na", "Na", "Na", "Na", "Na", "Ga", "Ga", "Sb", "Ga", "Sb", "Sb", "Sb", "Sb", "Sb", "Ga", "Ga", "Ga", "Ga", "Ga", "Ga", "Sb", "Sb", "Sb", "Sb", "Sb", "Sb", "Ga", "Ga", "Ga", "Sb", "Sb", "Sb", "Ga", "Ga", "Ga", "Sb", "Sb", "Sb", "Ga", "Ga", "Ga", "Sb", "Sb", "Sb", "Ga", "Ga", "Ga", "Sb", "Sb", "Sb", "Ga", "Ga", "Ga", "Sb", "Sb", "Sb", "Ga", "Ga", "Ga", "Ga", "Ga", "Sb", "Ga", "Sb", "Sb", "Sb", "Sb", "Ga", "Ga", "Sb", "Ga", "Na", "Na", "Na", "Na", "Na", "Sb", "Sb", "Na", "Na", "Na", "Na", "Na", "Na", "Na", "Sb", "Sb", "Na", "Na", "Na", "Na", "Na", "Na"], "cartesian_positions_angstrom": [[0.105, 1.286, -17.355], [-5.373, 7.363, -17.24], [1.01, 4.325, -17.44], [-2.06, 6.705, -16.415], [-2.057, 3.408, -16.131], [-2.739, 10.848, -16.37], [-1.312, -0.129, -15.03], [0.648, 2.273, -14.444], [-4.44, 5.335, -14.797], [0.136, 5.337, -14.648], [-4.396, 8.455, -14.099], [-0.117, 8.41, -14.212], [-2.145, 4.523, -12.827], [2.086, 4.438, -12.368], [-2.184, 10.62, -12.732], [-0.015, -0.069, -12.198], [-4.346, 6.225, -12.048], [-6.536, 7.672, -11.858], [0.02, 6.34, -12.002], [-2.094, 1.655, -12.035], [-2.198, 7.765, -11.924], [-4.345, 10.773, -9.796], [0.017, 4.629, -9.822], [-4.329, 4.584, -9.856], [-6.479, 9.162, -9.654], [-2.136, 3.042, -9.778], [-2.2, 9.193, -9.696], [-4.327, 6.105, -7.632], [0.012, 6.134, -7.61], [-4.35, 12.252, -7.597], [-6.505, 7.628, -7.541], [2.177, 7.677, -7.594], [-2.167, 7.652, -7.566], [-4.336, 4.599, -5.42], [-4.336, 10.731, -5.42], [0.0, 4.599, -5.42], [-2.168, 9.198, -5.42], [-6.504, 9.198, -5.42], [-2.168, 3.066, -5.42], [-2.168, 7.665, -3.252], [-6.504, 7.665, -3.252], [-2.168, 1.533, -3.252], [-4.336, 6.132, -3.252], [-4.336, 12.264, -3.252], [0.0, 6.132, -3.252], [-4.336, 4.599, -1.084], [-4.336, 10.731, -1.084], [0.0, 4.599, -1.084], [-2.168, 9.198, -1.084], [-6.504, 9.198, -1.084], [-2.168, 3.066, -1.084], [-2.168, 7.665, 1.084], [-6.504, 7.665, 1.084], [-2.168, 1.533, 1.084], [-4.336, 6.132, 1.084], [4.336, 6.132, 1.084], [0.0, 6.132, 1.084], [-4.336, 4.599, 3.252], [-4.336, 10.731, 3.252], [0.0, 4.599, 3.252], [-2.168, 9.198, 3.252], [-6.504, 9.198, 3.252], [-2.168, 3.066, 3.252], [-2.168, 7.665, 5.42], [-6.504, 7.665, 5.42], [-2.168, 1.533, 5.42], [-4.336, 6.132, 5.42], [4.336, 6.132, 5.42], [0.0, 6.132, 5.42], [-6.5, 9.175, 7.552], [-2.174, 3.095, 7.55], [-4.33, 10.764, 7.605], [-2.17, 9.201, 7.576], [-0.003, 4.654, 7.649], [-4.351, 4.644, 7.666], [-2.114, 1.631, 9.742], [-6.518, 7.721, 9.79], [-0.009, 6.384, 9.884], [-4.32, 12.233, 9.93], [-2.216, 7.804, 9.818], [-4.37, 6.259, 9.916], [2.123, 4.493, 10.132], [-2.128, 4.514, 10.507], [-2.359, 10.549, 10.91], [0.012, 2.309, 11.896], [0.821, 8.281, 12.657], [0.266, 5.249, 12.448], [-4.359, 5.242, 12.468], [3.452, 5.183, 12.838], [-5.54, 7.956, 13.28], [-2.176, 7.424, 12.956], [-2.097, 4.448, 14.4], [-5.84, 4.413, 14.941], [1.217, 5.121, 15.413], [-0.562, 0.916, 15.835], [-4.48, 9.967, 15.563], [0.733, 8.308, 15.958], [-4.544, 4.118, 18.338], [-2.427, 7.777, 16.813], [-6.115, 8.29, 17.703], [-1.428, 3.478, 17.952], [-8.385, 4.913, 18.565], [0.978, 6.838, 18.689]]}, "structure_relaxed_in_r2scan": {"lattice_angstrom": [[4.336, 6.132, 0.0], [-8.672, 6.132, 0.0], [-3.009, 1.783, 38.113]], "species": ["Sb", "Na", "Na", "Na", "Na", "Na", "Na", "Na", "Sb", "Sb", "Na", "Na", "Na", "Na", "Na", "Ga", "Ga", "Sb", "Ga", "Sb", "Sb", "Sb", "Sb", "Sb", "Ga", "Ga", "Ga", "Ga", "Ga", "Ga", "Sb", "Sb", "Sb", "Sb", "Sb", "Sb", "Ga", "Ga", "Ga", "Sb", "Sb", "Sb", "Ga", "Ga", "Ga", "Sb", "Sb", "Sb", "Ga", "Ga", "Ga", "Sb", "Sb", "Sb", "Ga", "Ga", "Ga", "Sb", "Sb", "Sb", "Ga", "Ga", "Ga", "Sb", "Sb", "Sb", "Ga", "Ga", "Ga", "Ga", "Ga", "Sb", "Ga", "Sb", "Sb", "Sb", "Sb", "Ga", "Ga", "Sb", "Ga", "Na", "Na", "Na", "Na", "Na", "Sb", "Sb", "Na", "Na", "Na", "Na", "Na", "Na", "Na", "Sb", "Sb", "Na", "Na", "Na", "Na", "Na", "Na"], "cartesian_positions_angstrom": [[0.112, 1.304, -17.352], [-5.347, 7.409, -17.269], [0.991, 4.352, -17.467], [-2.074, 6.721, -16.372], [-2.061, 3.416, -16.187], [-2.724, 10.855, -16.4], [-1.289, -0.145, -15.061], [0.661, 2.274, -14.468], [-4.436, 5.308, -14.764], [0.149, 5.336, -14.62], [-4.408, 8.43, -14.124], [-0.116, 8.408, -14.2], [-2.133, 4.491, -12.853], [2.099, 4.419, -12.378], [-2.205, 10.593, -12.77], [-0.011, -0.076, -12.199], [-4.35, 6.198, -12.035], [-6.533, 7.667, -11.863], [0.026, 6.323, -11.989], [-2.089, 1.64, -12.018], [-2.205, 7.749, -11.91], [-4.348, 10.778, -9.784], [0.015, 4.623, -9.809], [-4.326, 4.573, -9.836], [-6.477, 9.159, -9.652], [-2.136, 3.028, -9.768], [-2.206, 9.191, -9.689], [-4.33, 6.108, -7.63], [0.014, 6.135, -7.606], [-4.352, 12.246, -7.591], [-6.51, 7.627, -7.535], [2.177, 7.677, -7.583], [-2.164, 7.652, -7.562], [-4.336, 4.599, -5.42], [-4.336, 10.731, -5.42], [0.0, 4.599, -5.42], [-2.168, 9.198, -5.42], [-6.504, 9.198, -5.42], [-2.168, 3.066, -5.42], [-2.168, 7.665, -3.252], [-6.504, 7.665, -3.252], [-2.168, 1.533, -3.252], [-4.336, 6.132, -3.252], [-4.336, 12.264, -3.252], [0.0, 6.132, -3.252], [-4.336, 4.599, -1.084], [-4.336, 10.731, -1.084], [0.0, 4.599, -1.084], [-2.168, 9.198, -1.084], [-6.504, 9.198, -1.084], [-2.168, 3.066, -1.084], [-2.168, 7.665, 1.084], [-6.504, 7.665, 1.084], [-2.168, 1.533, 1.084], [-4.336, 6.132, 1.084], [4.336, 6.132, 1.084], [0.0, 6.132, 1.084], [-4.336, 4.599, 3.252], [-4.336, 10.731, 3.252], [0.0, 4.599, 3.252], [-2.168, 9.198, 3.252], [-6.504, 9.198, 3.252], [-2.168, 3.066, 3.252], [-2.168, 7.665, 5.42], [-6.504, 7.665, 5.42], [-2.168, 1.533, 5.42], [-4.336, 6.132, 5.42], [4.336, 6.132, 5.42], [0.0, 6.132, 5.42], [-6.484, 9.176, 7.546], [-2.181, 3.079, 7.553], [-4.328, 10.774, 7.6], [-2.176, 9.206, 7.562], [-0.0, 4.642, 7.644], [-4.348, 4.638, 7.662], [-2.102, 1.618, 9.752], [-6.516, 7.714, 9.781], [-0.003, 6.364, 9.85], [-4.31, 12.22, 9.95], [-2.22, 7.791, 9.803], [-4.376, 6.242, 9.903], [2.139, 4.468, 10.144], [-2.133, 4.498, 10.521], [-2.375, 10.504, 10.967], [0.043, 2.334, 11.844], [0.823, 8.286, 12.676], [0.273, 5.257, 12.435], [-4.359, 5.248, 12.466], [3.458, 5.198, 12.831], [-5.504, 7.98, 13.243], [-2.145, 7.382, 12.919], [-2.095, 4.428, 14.411], [-5.838, 4.404, 14.938], [1.199, 5.134, 15.426], [-0.594, 0.925, 15.905], [-4.48, 10.001, 15.531], [0.725, 8.322, 15.994], [-4.55, 4.147, 18.38], [-2.427, 7.776, 16.724], [-6.088, 8.331, 17.701], [-1.455, 3.513, 17.991], [-8.372, 4.891, 18.54], [0.971, 6.847, 18.739]]}}, {"contact_face": "(110)", "contact_strains_percent": [2.7, 2.7], "area_angstrom2": 53.2, "formula": "Ga25Na21Sb30", "electron_barrier_eV": -0.1, "hole_barrier_eV": 0.64, "interface_energy_J_per_m2": -1.05, "rough_electron_barriers_at_the_semiconductors_upper_and_lower_faces_from_the_field_in_its_middle_eV": [0.15, -0.35], "depth_of_the_deepest_atom_whose_bonding_differs_from_the_bulks_angstrom": 4.3, "k_mesh": [4, 4, 1], "largest_force_eV_per_angstrom": 0.078, "relaxation_settled": true, "thickest_mixed_layer_angstrom": 8.8, "contact_atoms": 21, "contact_atoms_over_3.6_angstrom_from_the_semiconductors": 0, "structure_from_the_learned_potential": {"lattice_angstrom": [[4.336, 6.132, 0.0], [-4.336, 6.132, 0.0], [1.359, 1.652, 41.559]], "species": ["Sb", "Sb", "Ga", "Na", "Na", "Na", "Na", "Sb", "Sb", "Na", "Na", "Sb", "Na", "Ga", "Na", "Na", "Ga", "Sb", "Ga", "Sb", "Sb", "Ga", "Sb", "Ga", "Sb", "Sb", "Ga", "Ga", "Sb", "Sb", "Ga", "Ga", "Sb", "Sb", "Ga", "Ga", "Sb", "Sb", "Ga", "Ga", "Sb", "Sb", "Ga", "Ga", "Sb", "Sb", "Ga", "Ga", "Ga", "Sb", "Sb", "Ga", "Ga", "Sb", "Ga", "Sb", "Ga", "Sb", "Sb", "Ga", "Na", "Na", "Na", "Na", "Ga", "Sb", "Sb", "Sb", "Na", "Na", "Na", "Na", "Na", "Na", "Na", "Na"], "cartesian_positions_angstrom": [[1.45, 7.158, -18.006], [-0.472, 2.542, -18.985], [-3.054, 6.602, -19.253], [2.246, 3.569, -17.724], [-1.013, 5.329, -16.833], [0.548, 8.504, -15.4], [4.065, 6.696, -16.368], [-2.234, 6.911, -14.268], [2.132, 3.718, -14.595], [0.331, 5.684, -13.078], [-0.029, 11.318, -12.927], [1.546, 8.516, -12.437], [0.164, 2.532, -12.459], [-1.132, 8.596, -12.336], [2.075, 6.411, -10.42], [-2.086, 6.305, -10.808], [2.052, 9.279, -9.83], [0.02, 4.458, -9.852], [-2.033, 9.171, -9.923], [-0.011, 10.884, -9.684], [2.122, 7.69, -7.61], [0.003, 6.042, -7.633], [-2.124, 7.665, -7.654], [-0.008, 0.072, -7.512], [0.0, 10.731, -5.42], [0.0, 4.599, -5.42], [-2.168, 9.198, -5.42], [-2.168, 3.066, -5.42], [-2.168, 7.665, -3.252], [2.168, 7.665, -3.252], [0.0, 0.0, -3.252], [0.0, 6.132, -3.252], [0.0, 10.731, -1.084], [0.0, 4.599, -1.084], [-2.168, 9.198, -1.084], [-2.168, 3.066, -1.084], [-2.168, 7.665, 1.084], [2.168, 7.665, 1.084], [-4.336, 6.132, 1.084], [0.0, 6.132, 1.084], [0.0, 10.731, 3.252], [0.0, 4.599, 3.252], [2.168, 3.066, 3.252], [-2.168, 3.066, 3.252], [-2.168, 7.665, 5.42], [2.168, 7.665, 5.42], [-4.336, 6.132, 5.42], [0.0, 6.132, 5.42], [-2.147, 3.09, 7.55], [-0.015, 10.691, 7.567], [0.007, 4.623, 7.606], [-2.197, 9.168, 7.633], [0.033, 12.187, 9.721], [2.178, 7.647, 9.714], [-0.027, 6.13, 9.787], [-2.189, 7.687, 9.886], [-2.164, 3.479, 11.466], [-0.078, 10.758, 12.04], [0.027, 4.8, 12.083], [-2.224, 9.167, 12.221], [-0.261, 1.435, 12.446], [0.243, 7.791, 13.482], [-2.483, 4.686, 14.527], [2.028, 5.414, 14.68], [-2.648, 8.353, 14.733], [-0.931, 2.068, 15.32], [-0.91, 6.707, 16.225], [-1.094, 9.596, 16.764], [-3.92, 6.182, 17.224], [0.209, 4.019, 17.482], [1.569, 8.088, 17.733], [-1.522, 7.423, 19.176], [-2.087, 5.163, 21.796], [1.006, 7.318, 21.532], [-0.14, 1.77, 20.859], [3.024, 4.426, 20.011]]}, "structure_relaxed_in_r2scan": {"lattice_angstrom": [[4.336, 6.132, 0.0], [-4.336, 6.132, 0.0], [1.19, 1.49, 41.662]], "species": ["Sb", "Sb", "Ga", "Na", "Na", "Na", "Na", "Sb", "Sb", "Na", "Na", "Sb", "Na", "Ga", "Na", "Na", "Ga", "Sb", "Ga", "Sb", "Sb", "Ga", "Sb", "Ga", "Sb", "Sb", "Ga", "Ga", "Sb", "Sb", "Ga", "Ga", "Sb", "Sb", "Ga", "Ga", "Sb", "Sb", "Ga", "Ga", "Sb", "Sb", "Ga", "Ga", "Sb", "Sb", "Ga", "Ga", "Ga", "Sb", "Sb", "Ga", "Ga", "Sb", "Ga", "Sb", "Ga", "Sb", "Sb", "Ga", "Na", "Na", "Na", "Na", "Ga", "Sb", "Sb", "Sb", "Na", "Na", "Na", "Na", "Na", "Na", "Na", "Na"], "cartesian_positions_angstrom": [[1.51, 7.266, -17.98], [-0.256, 2.697, -19.035], [-2.815, 6.814, -19.276], [2.423, 3.81, -17.831], [-0.969, 5.347, -16.965], [0.564, 8.581, -15.44], [4.236, 6.955, -16.504], [-2.244, 6.828, -14.215], [2.084, 3.58, -14.65], [0.417, 5.724, -13.215], [-0.15, 11.307, -12.992], [1.508, 8.556, -12.376], [0.113, 2.547, -12.499], [-1.191, 8.567, -12.32], [2.064, 6.412, -10.428], [-2.113, 6.22, -10.943], [2.039, 9.277, -9.79], [0.005, 4.456, -9.845], [-2.049, 9.142, -9.916], [-0.028, 10.876, -9.675], [2.111, 7.676, -7.591], [-0.012, 6.023, -7.632], [-2.135, 7.657, -7.642], [-0.015, 0.057, -7.507], [0.0, 10.731, -5.42], [0.0, 4.599, -5.42], [-2.168, 9.198, -5.42], [-2.168, 3.066, -5.42], [-2.168, 7.665, -3.252], [2.168, 7.665, -3.252], [0.0, 0.0, -3.252], [0.0, 6.132, -3.252], [0.0, 10.731, -1.084], [0.0, 4.599, -1.084], [-2.168, 9.198, -1.084], [-2.168, 3.066, -1.084], [-2.168, 7.665, 1.084], [2.168, 7.665, 1.084], [-4.336, 6.132, 1.084], [0.0, 6.132, 1.084], [0.0, 10.731, 3.252], [0.0, 4.599, 3.252], [2.168, 3.066, 3.252], [-2.168, 3.066, 3.252], [-2.168, 7.665, 5.42], [2.168, 7.665, 5.42], [-4.336, 6.132, 5.42], [0.0, 6.132, 5.42], [-2.139, 3.086, 7.553], [-0.006, 10.704, 7.569], [0.013, 4.637, 7.598], [-2.191, 9.167, 7.65], [0.023, 12.186, 9.74], [2.191, 7.674, 9.679], [0.007, 6.153, 9.778], [-2.181, 7.666, 9.883], [-2.133, 3.917, 10.941], [-0.083, 10.806, 12.052], [0.106, 4.846, 12.07], [-2.202, 9.219, 12.186], [-0.408, 1.57, 12.362], [0.338, 7.89, 13.504], [-2.263, 4.787, 14.299], [2.102, 5.443, 14.679], [-2.684, 8.384, 14.683], [-0.979, 2.12, 15.259], [-0.951, 6.773, 16.204], [-1.221, 9.578, 16.874], [-3.955, 6.176, 17.132], [0.094, 4.039, 17.492], [1.53, 8.119, 17.684], [-1.605, 7.335, 19.225], [-2.013, 5.15, 21.902], [0.999, 7.3, 21.495], [-0.154, 1.794, 20.989], [3.084, 4.404, 20.061]]}}], "notes_on_the_results": {"notes": ["in cells 1 and 2 the two interfaces together are rich in the semiconductor's anions, as the search could choose among a face's endings and add atoms; a real contact with fewer to draw on could have another barrier", "in cells 1 and 2 none of the contact's atoms is clear of the semiconductor's, so the Fermi level is the reacted layer's, which needn't be a metal", "at electron barriers under 0.20 eV the Fermi level is inside r²SCAN's own conduction band, whose electrons may hold the barrier up", "in all of its cells the two crystals have mixed, so the interface isn't abrupt: the barrier there is that of the mixed layer found, and not of the contact's own crystal and face, and the interface energy includes the heat of that reaction, as far as this thin cell and short search let it go", "the search could add or remove atoms at the chemical potentials given, as if from a reservoir, and the interface energy includes what that gained; had the two crystals been their only source, with pure elements left over, the same cells would give −0.90 J/m², or less if those elements reacted in turn", "in cells 1 and 2 the thin contact has sheared, changed its structure or lost its order, as most atoms in its middle have left its crystal's sites, and the interface energy includes what that gained", "the calculated gap is 0.2 to 0.4 eV narrower than the measured one"]}, "run_times": ["structure search with the learned potential PET-MAD, 2 runs (76 to 103 atoms): 474 to 826 s each on 16 vCPUs (AMD EPYC).", "r²SCAN relaxation in our DFT code, 2 runs (76 to 103 atoms): 83 to 239 s each on 16 vCPUs (AMD EPYC, Intel Xeon).", "r²SCAN single point in our DFT code (103 atoms): 937 s on 16 vCPUs (AMD EPYC).", "r²SCAN single point in our DFT code (76 atoms): 79 s on 16 vCPUs (AMD EPYC)."]}